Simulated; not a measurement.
{"formula": "W2MoTe2S4", "space_group": "P3m1", "property": "band gap", "method": {"name": "HSE06, without phonons or spin–orbit coupling, but for the values that name the coupling", "program": "dft", "known_error": "In our tests on 27 semiconductors to which it gave under 1 eV, HSE06 missed the measured gap by 0.2 eV on average."}, "notes": ["The change that spin–orbit coupling makes to the gap is from HSE06 made self-consistent with it."], "structure": {"cell": {"a": 3.275, "c": 20.295}, "sites": [["W", "1a", 0, 0, 0], ["W", "1b", "1/3", "2/3", 0.3038], ["Mo", "1a", 0, 0, 0.637], ["Te", "1b", "1/3", "2/3", 0.5432], ["Te", "1b", "1/3", "2/3", 0.7307], ["S", "1a", 0, 0, 0.2285], ["S", "1a", 0, 0, 0.3791], ["S", "1b", "1/3", "2/3", 0.0753], ["S", "1b", "1/3", "2/3", 0.9247]], "relaxed_in": "r²SCAN+rVV10", "starting_structure": "a calculated one from the Alexandria database"}, "values": {"band_gap_eV": 0.15, "gap_type": "indirect", "valence_top_at": "L", "conduction_bottom_at": "K", "least_direct_gap_eV": 0.65, "least_direct_gap_at": "H", "band_gap_with_spin_orbit_eV": 0.14, "least_direct_gap_with_spin_orbit_eV": 0.47}, "ground_state": {"method": "r²SCAN+rVV10", "program": "dft", "energy_above_hull_meV_per_atom": 88, "band_gap_eV": 0.06, "band_gap_with_spin_orbit_eV": 0.0, "magnetic_order": "none"}, "notes_on_the_results": {"notes": ["The remaining notes are on the crystal's structure and ground state.", "Spin–orbit coupling takes the ground state's density of states at the Fermi level from 0.00 to 0.04 per eV per atom."]}, "run_times": {"this_property": ["HSE06 single point with band energies, 2 runs (9 atoms, 144 k-points, bands at 3 k-points): 55 to 61 s each on 16 vCPUs (AMD EPYC).", "HSE06 single point (9 atoms, 144 k-points): 24 s on 16 vCPUs (AMD EPYC).", "HSE06+SOC single point with band energies, 2 runs (9 atoms, 144 k-points): 4.8 min (bands at 2 k-points) and 8.9 min (bands at 3 k-points) on 32 vCPUs.", "Together these used 7.9 vCPU-hours."]}}